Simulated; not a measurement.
{"series": "Capture at the levels of v_Ge–v_Ge in SiGe, ordered as zinc blende (the real alloy is random)", "what_changes": "the charge", "about": "These values are gathered from the members' own records, and the series may have further members that aren't given here. A pair of members is compared in the methods that have both. The methods disagree on it if two put it in opposite orders, each by more than any stated margin, and it's otherwise too close to tell if one is within that margin. Signs are counted likewise. A percentage is null where the mean size is within the margin. Agreement between methods doesn't show that they're right.", "quantities": [{"quantity": "the level above the valence band, in eV", "methods_and_checks": ["DFT, in supercells of 120 to 224 sites, with the screened hybrid HSE06, r²SCAN with 1/ε∞ of exact exchange (DD-r²SCAN), the middle-range hybrid HISS and plain r²SCAN. Each has its own band edges and its own curves, along the line between the two charges' minima. A small v is a vacancy. HSE06's levels passed their lab check, missing 55 measured ones, mostly in Si, Ge and GaN, by 0.13 eV on average (10% of the gap), while HISS's and r²SCAN's failed it. HSE06's differences within a host missed by 0.14 eV, nearly their own mean size, its only three in oxides were about 0.4 eV too shallow, and no gate oxide or silicon nitride was checked."], "members": [{"member": "(0/-1)", "note": "Its own record has further notes. The search for starts, in HSE06 or r²SCAN, met a state well under its own lowest v_Ge–v_Ge(0), at this charge or another, in which the host had rearranged further or another defect had formed. That state wasn't taken as a start. The search for starts, in HSE06 or r²SCAN, met a state well under its own lowest v_Ge–v_Ge(-1), at this charge or another, in which the host had rearranged further or another defect had formed. That state wasn't taken as a start.", "HISS": 0.65, "r²SCAN": 0.22}, {"member": "(-1/-2)", "note": "Its own record has further notes. The search for starts, in HSE06 or r²SCAN, met a state well under its own lowest v_Ge–v_Ge(-1), at this charge or another, in which the host had rearranged further or another defect had formed. That state wasn't taken as a start. The search for starts, in HSE06 or r²SCAN, met a state well under its own lowest v_Ge–v_Ge(-2), at this charge or another, in which the host had rearranged further or another defect had formed. That state wasn't taken as a start.", "HSE06": 0.62, "DD-r²SCAN": 0.64, "HISS": 0.87, "r²SCAN": 0.47}]}, {"quantity": "the mean of the two charges' relaxation energies, in eV", "methods_and_checks": ["DFT, in supercells of 120 to 224 sites, with the screened hybrid HSE06, r²SCAN with 1/ε∞ of exact exchange (DD-r²SCAN), the middle-range hybrid HISS and plain r²SCAN. Each has its own band edges and its own curves, along the line between the two charges' minima. A small v is a vacancy. These missed their lab check: 20 in HSE06, mostly in GaN, were too large by 0.17 eV on average (53% of their mean), as an offset and not a factor, though changes within a host were good to 28%."], "members": [{"member": "(0/-1)", "note": "Its own record has further notes. In HSE06, DD-r²SCAN, HISS and r²SCAN v_Ge–v_Ge(-1) changes its electronic state on the way to the conduction band, probably as its remaining hole hops to the carrier's atom.", "HSE06": 0.18, "DD-r²SCAN": 0.18, "HISS": 0.26, "r²SCAN": 0.11}, {"member": "(-1/-2)", "note": "Its own record has further notes.", "HSE06": 0.19, "DD-r²SCAN": 0.18, "HISS": 0.26, "r²SCAN": 0.12}], "agreement": {"margin": 0.03, "all methods": {"on_each_member's_sign": {"agree": 2, "disagree": 0}, "on_each_pair's_order": {"agree": 0, "disagree": 0}}, "DD-r²SCAN against HSE06": {"on_each_member's_sign": {"agree": 2, "disagree": 0}, "on_each_pair's_order": {"agree": 0, "disagree": 0}, "mean_difference": -0.005, "mean_absolute_difference_as_percent_of_the_mean_size": 2.7, "mean_absolute_difference_in_changes_between_members_as_percent_of_their_mean_size": null}, "HISS against HSE06": {"on_each_member's_sign": {"agree": 2, "disagree": 0}, "on_each_pair's_order": {"agree": 0, "disagree": 0}, "mean_difference": 0.075, "mean_absolute_difference_as_percent_of_the_mean_size": 40.5, "mean_absolute_difference_in_changes_between_members_as_percent_of_their_mean_size": null}, "r²SCAN against HSE06": {"on_each_member's_sign": {"agree": 2, "disagree": 0}, "on_each_pair's_order": {"agree": 0, "disagree": 0}, "mean_difference": -0.07, "mean_absolute_difference_as_percent_of_the_mean_size": 37.8, "mean_absolute_difference_in_changes_between_members_as_percent_of_their_mean_size": null}}}, {"quantity": "the classical barrier to capturing an electron, in eV, where the level is in the gap and the curves give one under 2.5", "methods_and_checks": ["DFT, in supercells of 120 to 224 sites, with the screened hybrid HSE06, r²SCAN with 1/ε∞ of exact exchange (DD-r²SCAN), the middle-range hybrid HISS and plain r²SCAN. Each has its own band edges and its own curves, along the line between the two charges' minima. A small v is a vacancy. These missed their lab check: half of 16 in HSE06 were 0.12 to 2.3 eV where the measured activation energy is under 0.09, so a high one doesn't show that the real capture is slow."], "members": [{"member": "(0/-1)", "note": "Its own record has further notes. HSE06's, DD-r²SCAN's and HISS's rest on an extended curve. In HSE06, DD-r²SCAN and HISS v_Ge–v_Ge(-1) changes its electronic state on the way to the conduction band, probably as its remaining hole hops to the carrier's atom."}, {"member": "(-1/-2)", "note": "Its own record has further notes. HSE06's, DD-r²SCAN's, HISS's and r²SCAN's rest on an extended curve.", "HSE06": 0.04, "DD-r²SCAN": 0.04, "HISS": 0.02, "r²SCAN": 0.03}]}]}